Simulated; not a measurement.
{"formula": "Ca3CdBr6Cl2", "space_group": "C2/m", "property": "Bader charges", "method": {"name": "r²SCAN+rVV10, with Bader's analysis of the density", "program": "our DFT code", "known_error": "In our tests on over 100 crystals, our DFT code's and VASP's mean charges of an element differed by 0.01 e in the median, and by about 0.3 e at most, in perchlorates, where our DFT code's match a calculation with all the electrons."}, "notes": ["A Bader charge is not an oxidation state: in a salt it's usually smaller, and in an alloy it also counts how the atoms share the space.", "Our own script averages the atoms' charges, and gives any maximum of the density on a bond between two like atoms of a non-metal or metalloid to those atoms.", "The remaining notes are on the crystal's structure and ground state.", "The gap of a halide in r²SCAN+rVV10 is typically 25 to 35% too narrow, by our tests."], "structure": {"cell": {"a": 13.977, "b": 8.19, "c": 6.286, "beta": 93.83}, "sites": [["Ca", "2a", 0, 0, 0], ["Ca", "4f", 0.25, 0.25, 0.5], ["Cd", "2d", 0, 0.5, 0.5], ["Br", "4i", 0.3454, 0, 0.7499], ["Br", "8j", 0.087, 0.2551, 0.7558], ["Cl", "4i", 0.1667, 0, 0.2605]], "relaxed_in": "r²SCAN+rVV10", "starting_structure": "a calculated one from the Alexandria database"}, "values": {"mean_charges_e": {"Ca": 1.58, "Cd": 1.1, "Br": -0.7, "Cl": -0.82}, "mean_basin_volumes_Å3": {"Ca": 13.6, "Cd": 16.9, "Br": 38.4, "Cl": 34.8}}, "ground_state": {"method": "r²SCAN+rVV10", "program": "our DFT code", "energy_above_hull_meV_per_atom": 25, "magnetic_order": "none"}, "run_times": {"this_property": ["Our DFT code, r²SCAN+rVV10 single point with Bader charges (12 atoms, 120 k-points): 14 s on 16 vCPUs (Intel Xeon)."]}}